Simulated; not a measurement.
{"formula": "Li2GeF6", "space_group": "P4_2/mnm", "property": "electric field gradients and quadrupole couplings", "method": {"name": "r²SCAN", "program": "dft", "known_error": "In our tests on 74 crystals, 83 quadrupole couplings of various elements lay typically 10% from the measured ones, and within 25% four times in five, though small ones can be far off."}, "notes": ["The gradients are for atoms at rest. Vzz is the tensor's principal value of largest size. A coupling is the size of eQVzz/h, for the isotope's tabulated quadrupole moment Q (Stone, IAEA, INDC(NDS)-0833, 2021). A site's number counts its element's sites in the structure's order.", "The remaining notes are on the crystal's structure and ground state.", "The gap of a halide in r²SCAN is typically 25 to 35% too narrow, by our tests."], "values": {"sites": {"Li": {"Vzz_1e21_V_per_m2": 0.05, "asymmetry": 0.41, "Vzz_axis": "along c", "isotope": "7Li", "quadrupole_coupling_size_MHz": 0.048, "highest_NQR_line_MHz": 0.025}, "Ge": {"Vzz_1e21_V_per_m2": -1.43, "asymmetry": 0.07, "isotope": "73Ge", "quadrupole_coupling_size_MHz": 6.77, "highest_NQR_line_MHz": 1.13}, "F1": {"Vzz_1e21_V_per_m2": 14.2, "asymmetry": 0.21}, "F2": {"Vzz_1e21_V_per_m2": 13.6, "asymmetry": 0.28}}}, "structure": {"cell": {"a": 4.558, "c": 8.756}, "sites": [["Li", "4e", 0, 0, 0.3384], ["Ge", "2a", 0, 0, 0], ["F", "4f", 0.2805, 0.2805, 0], ["F", "8j", 0.3096, 0.3096, 0.3493]], "relaxed_in": "r²SCAN", "starting_structure": "a calculated one from the Materials Project"}, "ground_state": {"method": "r²SCAN", "program": "dft", "energy_above_hull_meV_per_atom": 0, "magnetic_order": "none"}, "run_times": {"this_property": ["r²SCAN single point with electric field gradients (18 atoms, 192 k-points): 7 s on 4 vCPUs (AMD EPYC)."]}}